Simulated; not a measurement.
{"formula": "Cs2Pa3IrO12", "space_group": "C2/m", "property": "Bader charges", "method": {"name": "r²SCAN, with Bader's analysis of the density", "program": "our DFT code", "known_error": "In our tests on over 100 crystals, our DFT code's and VASP's mean charges of an element differed by 0.01 e in the median, and by about 0.3 e at most, in perchlorates, where our DFT code's match a calculation with all the electrons."}, "notes": ["Sites are numbered by element in the order of the structure's list, and are given only where an element's atoms differ by 0.05 e or more.", "A Bader charge is not an oxidation state: in a salt it's usually smaller, and in an alloy it also counts how the atoms share the space.", "Our own script averages the atoms' charges, and gives any maximum of the density on a bond between two like atoms of a non-metal or metalloid to those atoms.", "The values leave out spin–orbit coupling.", "The remaining notes are on the crystal's structure and ground state.", "Few compounds of Pa have been made, so a missing competing phase is likelier than usual.", "With spin–orbit coupling a gap in r²SCAN is usually too narrow, so it needn't be nearer the real one than the gap without.", "The magnetic orders were compared without spin–orbit coupling, which is strong on Ir, and can change which is lowest.", "r²SCAN can choose the wrong magnetic order, or give one to a crystal that really has none."], "caution": "The crystal's structure or ground state is in some doubt; see the notes after the results.", "values": {"mean_charges_e": {"Cs": 0.92, "Pa": 3.0, "Ir": 2.54, "O": -1.11}, "charges_of_unlike_sites_e": {"O1": -1.06, "O2": -1.21, "O3": -0.98, "O4": -1.23}, "mean_basin_volumes_Å3": {"Cs": 41.9, "Pa": 16.0, "Ir": 10.0, "O": 17.0}}, "structure": {"cell": {"a": 13.43, "b": 8.06, "c": 7.832, "beta": 124.3}, "sites": [["Cs", "4i", 0.3503, 0, 0.0668], ["Pa", "2a", 0, 0, 0], ["Pa", "4f", 0.25, 0.25, 0.5], ["Ir", "2c", 0, 0, 0.5], ["O", "4i", 0.0521, 0, 0.7849], ["O", "4i", 0.3171, 0, 0.573], ["O", "8j", 0.1139, 0.1639, 0.565], ["O", "8j", 0.1338, 0.1902, 0.1826]], "relaxed_in": "r²SCAN", "starting_structure": "a calculated one from the Alexandria database"}, "ground_state": {"method": "r²SCAN", "program": "our DFT code", "energy_above_hull_meV_per_atom": 51, "magnetic_order": "antiferromagnetic"}, "notes_on_the_results": {"notes": ["The remaining notes are on the crystal's structure and ground state.", "The crystal's relaxation began in space group R-3m with 18 atoms in the primitive cell, and didn't keep that symmetry.", "Against the structure on which the magnetic orders were first compared, the lowest one's relaxation strains the crystal by up to 1.1% and shifts atoms by up to 0.38 Å.", "Without a U, the gap in r²SCAN of a compound with moments on an open d shell can be several times too narrow."]}, "run_times": {"this_property": ["Our DFT code, r²SCAN single point with Bader charges (72 atoms, 128 k-points, spin-polarised): 25 min on 32 vCPUs (Intel Xeon)."]}}